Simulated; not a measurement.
{"formula": "FeB", "space_group": "Pnma", "property": "barrier to an atom's migration", "of": {"atom": "B", "mechanism": "vacancy", "path": "the easiest"}, "method": {"name": "r²SCAN in a supercell, on paths from nudged elastic bands in the learned potential PET-OMat", "program": "The DFT code, with UPET 0.3.1 and ASE 3.30 for the paths", "known_error": "For vacancies in eight pure metals in our tests, plain r²SCAN missed measured barriers by 0.12 eV on average."}, "notes": ["The barrier is the least energy, above the lowest form of one isolated vacancy, at which the hops that were found join into an endless path. The energy to make the vacancy, its binding to other defects, and zero-point motion are left out.", "The supercell has 96 atoms and repeats every 8.1 Å, with the crystal's lattice held. The vacancy is neutral, since the crystal is a metal.", "The potential's own figures and the size corrections come from structures that the learned potential PET-OMat relaxed and DFT didn't. The potential was trained on PBE.", "Each energy has its own size correction, for the strain between the defect and its periodic copies, which the potential finds in a cell of 192 atoms.", "The search follows a limited number of forms and hops, and can miss a lower path.", "Fixed settings of the search for hops, unless a run says otherwise: BFGS relaxes the defect's forms to 0.015 eV/Å or for 150 steps, whichever comes first. Each hop is first relaxed halfway along, in up to 5 of the roomiest ways past the atoms in between. Only hops that may bear on a barrier, and a few more, get a band, by one of those ways. Another way gets one only if its middle lies below that band's top, so a lower way can be missed. A band starts with 5 to 9 images between its ends, and has springs of 1 eV/Å² and the improved tangent. FIRE moves it to 0.3 eV/Å or for 25 steps, and then, with its top image climbing and looser limits for the others, to 0.04 eV/Å or for 80 steps. A band that passes a resting place is split there. A top image that hasn't settled is then moved on its own, by BFGS. A hop is given up if its ends relax to other places, if over 0.12 eV/Å is left on its top image, or if an atom jumps over 2.2 Å between images. In a larger cell BFGS relaxes each form and saddle to 0.01 eV/Å or for 110 steps, with a saddle kept from moving along its unstable mode, or along its band if none is found. It counts as lost there if its fastest atom's distance to one of its 4 nearest neighbours changes by over 0.3 Å. Any band still running 120 minutes into the search is stopped, and so is any relaxation at 180 minutes.", "Fixed settings of the denser bands in PET-OMat: up to 12 hops that still have no saddle, and may decide the easiest path or the barrier that was asked for, get such bands from two starts, and keep the lower. Those have 7 to 35 images between their ends, whatever number the run has set, and springs of 5 eV/Å². FIRE moves them whole for up to 250 steps, and only then do their top images climb, by BFGS. They are given up 220 minutes into the search, and in this potential the search's other two limits on time are 180 minutes longer than usual.", "Fixed settings of DFT's correction of a hop: it takes up to 10 quasi-Newton steps, which start from the potential's force constants and move no atom over 0.2 Å. They end once the next is predicted to change the energy by under 0.02 eV, or 0.06 after the last that is allowed, and that change is added. A saddle whose first forces reach 0.15 eV/Å (rms) is also tested by a step off it, if any step is left.", "The remaining notes are on the crystal's structure and ground state.", "A real form can lie above another if it is made at high pressure or temperature. DFT can also misrank two forms, as r²SCAN puts rutile above anatase, and hcp Co above bcc.", "r²SCAN puts the magnetic metals Cr, Fe and Co too low in energy beside many of their compounds, so one that has been made can seem unstable, most of all where that element is among its competing phases.", "r²SCAN can give a metal moments that are too large, or that the real one lacks, and can choose the wrong order."], "caution": "Some of these results are doubtful; see the notes after them.", "values": {"barrier_eV": 0.73, "path_crosses_the_crystal": "along b", "hops_calculated_in_DFT": [{"between": "two B sites", "length_Å": 1.78, "saddle_above_the_lowest_form_eV": 0.73}], "neighbours_of_the_moving_atom": {"at_the_limiting_saddle": "4 Fe at 2.01 Å and 2 B at 2.18 Å", "nearest_other_atom_there": "Fe at 2.84 Å", "nearest_Fe_there_had_they_not_moved": "1.97 Å", "nearest_Fe_when_it_is_on_its_lattice_site": "7 at 2.14 to 2.19 Å"}, "size_correction_in_the_barrier_eV": -0.04, "by_the_learned_potential_alone": {"barrier_eV": 0.59, "energies_along_the_limiting_hop_without_size_correction_eV": [0.0, 0.17, 0.48, 0.63, 0.51, 0.2, 0.01], "limiting_hop_bows_by_Å": 0.0}}, "structure": {"cell": {"a": 5.488, "b": 2.926, "c": 4.05}, "sites": [["Fe", "4c", 0.1806, 0.25, 0.1207], ["B", "4c", 0.0357, 0.25, 0.6155]], "relaxed_in": "r²SCAN", "starting_structure": "a measured one from the Crystallography Open Database"}, "ground_state": {"method": "r²SCAN", "program": "dft", "energy_above_hull_meV_per_atom": 20, "magnetic_order": "antiferromagnetic"}, "notes_on_the_results": {"notes": ["The supercell's net moment is 0.7 μB with the vacancy at rest, and 0.0 at the saddle. Each was started from one pattern of spins, and other states of the spins or orbitals, which weren't searched, could shift the barrier.", "On the potential's vacancy and saddle, r²SCAN found forces of 0.50 eV/Å (rms). Relaxing them in r²SCAN moved atoms by up to 0.07 Å. That took 2 steps for the vacancy and 2 steps for the saddle.", "Of 8 candidate hops, the potential has a finished band for 7. With no correction for the cell's size, it has the limiting hop's top at 0.63 eV. The lowest hops that this calculation left to the potential are one of 2.95 Å along ⟨201⟩, with its top at 2.17 eV; one of 3.43 Å, at 2.76 eV; one of 4.05 Å along c, at 2.92 eV. Those with no finished band include one of 3.46 Å, whose roughly relaxed middle lies at 3.31 eV.", "Joining hops into one network in all three directions takes 2.53 eV, by a calculation that rests partly on structures which only the potential relaxed.", "To the potential this lattice is stretched, with a mean tension of 4.3 GPa, which can shift its own values. PET-OMat takes no spins as input, and learned mostly from parallel ones.", "In the supercell the potential has 0.63 eV for the saddle that limits its own easiest path, and on the same structures, with no atom moved, a second potential, MACE-MPA-0, has 0.55 eV.", "The remaining notes are on the crystal's structure and ground state.", "The crystal lies 20 meV per atom above another structure of this formula, one from the Materials Project in space group Cmcm.", "In its magnetic order, a distortion strains the crystal by up to 0.3% and shifts atoms by up to 0.04 Å, which is averaged out in the structure that is given."]}, "run_times": {"this_property": ["The learned potential PET-OMat, relaxations and nudged elastic bands for a vacancy's hops, then single points of the smaller cell in MACE-MPA-0 (95 atoms, at least 7 paths, minima and saddles relaxed again with 191 atoms): 6.7 min on 16 vCPUs (AMD EPYC).", "The learned potential PET-OMat, finite-difference Hessian to precondition DFT's steps, 2 runs (95 atoms): 65 to 67 s each on 4 vCPUs (AMD EPYC).", "r²SCAN single point, 7 runs (95 atoms, 72 k-points, spin-polarised): 3.5 to 5.5 min each on 16 vCPUs (AMD EPYC), summing to 31 min.", "Together these used 10 vCPU-hours."]}}